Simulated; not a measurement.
{"formula": "CaAgBiF6", "space_group": "P4_2nm", "property": "electronic permittivity and Born charges", "method": {"name": "HSE06 perturbation theory, with the ions held, on the structure from r²SCAN", "program": "dft", "known_error": "In our tests of HSE06 on 19 crystals without moments, the electronic permittivity was typically 2% from the measured one, and at worst 35% too low."}, "notes": ["The indices and the reflectance, at normal incidence, hold well below the gap and above the vibrations, and the polarisability is by Clausius and Mossotti's relation. A single permittivity is a mean over directions, and the single index and the reflectance follow from the mean electronic permittivity. The principal indices are listed lowest first, and the birefringence is their spread.", "Tensors have x along a and y in the plane of a and b, and a Born tensor is that of the atom at its site's listed position, with a row for each direction of the field. An element's sites are numbered in the structure's order.", "The values leave out spin–orbit coupling.", "The remaining notes are on the crystal's structure and ground state.", "r²SCAN puts Cu's and Ag's filled d levels too high, so such a compound's gap is typically 1 to 2 eV too narrow, and can close.", "With spin–orbit coupling a gap in r²SCAN is usually too narrow, so it needn't be nearer the real one than the gap without."], "caution": "Some of these results are doubtful; see the notes after them.", "structure": {"cell": {"a": 5.298, "c": 11.082}, "sites": [["Ag", "2a", 0, 0, 0], ["Ca", "2a", 0, 0, 0.3338], ["Bi", "2a", 0, 0, 0.6653], ["F", "4c", 0.1846, 0.1846, 0.4969], ["F", "4c", 0.1998, 0.1998, 0.1816], ["F", "4c", 0.1999, 0.1999, 0.8156]], "relaxed_in": "r²SCAN", "starting_structure": "a calculated one from the Alexandria database"}, "values": {"electronic_permittivity": 2.41, "refractive_index": 1.55, "principal_refractive_indices": [1.535, 1.535, 1.582], "birefringence": 0.047, "reflectance_below_the_gap": 0.047, "electronic_polarisability_Å3_per_formula_unit": 11.8, "electronic_permittivity_tensor": [[2.36, 0, 0], [0, 2.36, 0], [0, 0, 2.5]], "born_charges_e": [{"site": "Ag", "mean": 1.36, "tensor": [[1.31, -0.23, 0], [-0.23, 1.31, 0], [0, 0, 1.46]]}, {"site": "Ca", "mean": 2.49, "tensor": [[2.39, -0.17, 0], [-0.17, 2.39, 0], [0, 0, 2.69]]}, {"site": "Bi", "mean": 4.0, "tensor": [[3.76, -0.39, 0], [-0.39, 3.76, 0], [0, 0, 4.46]]}, {"site": "F1", "mean": -1.3, "tensor": [[-1.08, -0.49, 0.36], [-0.49, -1.08, 0.36], [0.28, 0.28, -1.73]]}, {"site": "F2", "mean": -1.32, "tensor": [[-1.5, -0.87, 0.13], [-0.87, -1.5, 0.13], [0.08, 0.08, -0.97]]}, {"site": "F3", "mean": -1.3, "tensor": [[-1.15, -0.54, -0.43], [-0.54, -1.15, -0.43], [-0.43, -0.43, -1.61]]}]}, "ground_state": {"method": "r²SCAN", "program": "dft", "energy_above_hull_meV_per_atom": 88, "magnetic_order": "none"}, "notes_on_the_results": {"notes": ["The structure's stability wasn't tested in HSE06. In r²SCAN a vibration at Γ is imaginary, at 40i cm⁻¹."]}, "run_times": {"this_property": ["HSE06 single point (18 atoms, 8 k-points): 8 s on 16 vCPUs (AMD EPYC).", "HSE06 DFPT permittivity and Born charges with their ground state (18 atoms, 8 k-points, further k-points of its own for the field's response): 37 s on 16 vCPUs (AMD EPYC).", "Together these used 12 vCPU-minutes."]}}